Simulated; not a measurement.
{"formula": "CdZn4Te4Se", "space_group": "Imm2", "property": "lattice thermal conductivity", "of": {"temperature_K": 300}, "method": {"name": "the phonons' Boltzmann equation with three-phonon, four-phonon and isotope scattering, and wave-like tunnelling between branches, on forces from r²SCAN+rVV10", "program": "The DFT code, phono3py 4.13 and FourPhonon 1.3, with our own scripts for the force constants", "known_error": "In our test of r²SCAN near 300 K on 44 crystals that are bonded in three dimensions, it lay typically 13% above single crystals' measured values and 50% above polycrystals', and one in ten was off by a factor of 2."}, "notes": ["Cd and Zn are ordered here on sites with like surroundings, over which a real sample may mix them at random. The conductivity is the ordered model's. Scattering by disorder is left out, so the disordered alloy's may be several times lower, above all where it mixes unlike masses.", "The conductivity is a mean over directions, for the perfect lattice as it is at 0 K, whether or not that survives to this temperature.", "The force constants were fitted to the forces in 142 randomly displaced supercells, with Born charges found by perturbation theory with r²SCAN.", "The strongest bonds set the cubic forces' share, which says little of a loosely held atom.", "The carriers' medians are weighted by the heat that each mode carries, and that of the free path needn't be the product of the other two. These medians follow whichever modes still carry the heat, so more scattering can raise them.", "Branches are counted from the lowest at each wavevector.", "The phonons' mesh has 990 wavevectors, and a listed mode's share of the heat is that of all its equivalent wavevectors together. The modes nearest Γ also stand for the longer waves that the mesh misses, so their shares, and those of the lowest frequencies, depend on the mesh. The four-phonon rates are sampled at random, so the lifetime and share of a mode that is scattered mostly that way can be far off.", "Tunnelling between branches is in the conductivity, and is left out of the shares of the heat and of the medians.", "The grains' walls are taken to scatter every phonon. The values by axis within one grain have the bulk crystal's tunnelling.", "An element's sites are numbered in the order in which the structure lists them.", "Wavevectors q are in the reciprocal axes of the conventional cell. After ≡ comes the shortest equivalent one.", "The values leave out spin–orbit coupling.", "The remaining notes are on the crystal's structure and ground state.", "The gap in r²SCAN+rVV10 is typically 20 to 30% too narrow, by our tests.", "With spin–orbit coupling a gap in r²SCAN+rVV10 is usually too narrow, so it needn't be nearer the real one than the gap without."], "structure": {"cell": {"a": 4.304, "b": 21.417, "c": 6.097}, "sites": [["Cd", "2a", 0, 0, 0], ["Zn", "4d", 0, 0.2029, 0.0334], ["Zn", "4d", 0, 0.4032, 0.0313], ["Te", "4d", 0, 0.1029, 0.2845], ["Te", "4d", 0, 0.3027, 0.2844], ["Se", "2b", 0, 0.5, 0.2459]], "relaxed_in": "r²SCAN+rVV10", "starting_structure": "a calculated one, made by putting other elements into a structure from the Materials Project or the Crystallography Open Database and relaxing it with the learned potential PET-OMat"}, "values": {"conductivity_W_per_m_K": 7.6, "conductivity_by_axis_W_per_m_K": {"a": 8.8, "b": 6.4, "c": 7.5}, "isotopically_pure_conductivity_W_per_m_K": 7.7, "conductivity_in_100_nm_grains_W_per_m_K": 3.3, "conductivity_by_axis_within_one_100_nm_grain_W_per_m_K": {"a": 4.2, "b": 2.6, "c": 3.2}, "frequency_below_which_heat_is_carried_in_100_nm_grains_cm-1": {"50%": 46, "90%": 96}, "percent_of_heat_by_the_lowest_three_branches_in_100_nm_grains": 46, "lattice_thermal_diffusivity_mm2_per_s": 5.3, "isochoric_heat_capacity_MJ_per_m3_K": 1.42, "heat_carriers": {"median_free_path_nm": 190, "median_speed_km_per_s": 2.0, "median_lifetime_ps": 93, "percent_of_heat_capacity_that_carries_half_the_heat": 0.65}, "frequency_below_which_heat_is_carried_cm-1": {"50%": 29, "90%": 76}, "percent_of_heat_by_frequency_cm-1": {"0 to 20": 23, "20 to 30": 30, "30 to 40": 17, "40 to 50": 8, "50 to 60": 6, "60 to 70": 4, "70 to 80": 3, "80 to 90": 3, "90 to 100": 2, "over 100": 4}, "percent_of_heat_by_branch": {"1": 25, "2": 24, "3": 23, "4": 4, "5": 2, "6": 3, "7 to 30": 20}, "modes_that_carry_the_most_heat": [{"branch": 3, "at": "q = (1/15, 0, 0)", "equivalent_wavevectors": 2, "frequency_cm-1": 20, "speed_km_per_s": 3.8, "lifetime_ps": 370, "percent_of_heat": 4.0}, {"branch": 3, "at": "q = (0, 1/3, 0)", "equivalent_wavevectors": 2, "frequency_cm-1": 20, "speed_km_per_s": 3.8, "lifetime_ps": 270, "percent_of_heat": 2.9}, {"branch": 3, "at": "q = (1/15, 1/3, 0)", "equivalent_wavevectors": 4, "frequency_cm-1": 26, "speed_km_per_s": 3.5, "lifetime_ps": 170, "percent_of_heat": 2.7}, {"branch": 3, "at": "q = (0, 0, 1/11)", "equivalent_wavevectors": 2, "frequency_cm-1": 18, "speed_km_per_s": 3.5, "lifetime_ps": 280, "percent_of_heat": 2.5}, {"branch": 3, "at": "q = (1/15, 1/3, 1/11)", "equivalent_wavevectors": 8, "frequency_cm-1": 33, "speed_km_per_s": 3.5, "lifetime_ps": 88, "percent_of_heat": 2.5}, {"branch": 3, "at": "q = (0, 1/3, 1/11)", "equivalent_wavevectors": 4, "frequency_cm-1": 29, "speed_km_per_s": 4.0, "lifetime_ps": 110, "percent_of_heat": 2.2}, {"branch": 3, "at": "q = (1/15, 0, 1/11)", "equivalent_wavevectors": 4, "frequency_cm-1": 29, "speed_km_per_s": 4.0, "lifetime_ps": 100, "percent_of_heat": 2.0}, {"branch": 2, "at": "q = (1/15, 1/3, 0)", "equivalent_wavevectors": 4, "frequency_cm-1": 16, "speed_km_per_s": 2.1, "lifetime_ps": 320, "percent_of_heat": 1.8}], "heat_capacity_weighted_anharmonic_linewidth_percent_of_frequency": 1.3, "cubic_forces_at_classical_thermal_displacements_percent_of_harmonic": 22, "four_phonon_percent_of_heat_carrying_phonons_scattering": 17, "tunnelling_percent_of_conductivity": 2}, "ground_state": {"method": "r²SCAN+rVV10", "program": "dft", "energy_above_hull_meV_per_atom": 13, "magnetic_order": "none"}, "notes_on_the_results": {"notes": ["The conductivity would be 23% higher without four-phonon scattering, and unchanged in the relaxation-time approximation.", "Our own correction for the longest sound waves, which phono3py's mesh samples poorly, gives 13% of the conductivity.", "Tunnelling isn't calculated again for the mean values without four-phonon scattering, with one isotope of each element and in grains, but is held at 0.17 W/(m K).", "By the fitted force constants, the lowest optical mode at Γ is 40 cm⁻¹, moving the atoms mostly along a, with 45% of its kinetic energy on Cd, 22% on Te (22% on Te2), 20% on Se and 13% on Zn (13% on Zn1); and the lowest mode of the waves that double the cell, at the zone-boundary point q = (0, 0, 1) ≡ (0, 1, 0), is 22 cm⁻¹, moving the atoms mostly along a, with 66% of its kinetic energy on Te (44% on Te2 and 22% on Te1) and 34% on Zn (23% on Zn1 and 11% on Zn2). Under 40 cm⁻¹ the fit can be off by tens of cm⁻¹, and can hide a weak instability.", "A separate calculation of its harmonic spectrum, by frozen waves, found no imaginary mode at its own wavevectors."]}, "run_times": {"this_property": ["Drawing of randomly displaced supercells: 1 s on 4 vCPUs (AMD EPYC).", "r²SCAN+rVV10 single point, 146 runs: from 8 s (30 atoms, 8 k-points) to 41 s (50 atoms, 16 k-points) on 16 vCPUs (AMD EPYC), summing to 43 min.", "r²SCAN DFPT permittivity and Born charges with their ground state (10 atoms, 64 k-points, 432-point k-mesh for the density and further k-points of its own for the field's response): 1.7 min on 16 vCPUs (AMD EPYC).", "phono3py and FourPhonon, phonon Boltzmann transport with three-phonon scattering and randomly sampled four-phonon processes, after a fit of force constants to given forces (10 atoms, 990 three-phonon q-points): 4.0 min on 16 vCPUs (Intel Xeon).", "Together these used 13 vCPU-hours."]}}